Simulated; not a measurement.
{"formula": "C16H13BrO2", "space_group": "P2_1", "property": "orbital make-up of the electronic states", "method": {"name": "r²SCAN+rVV10, with Löwdin's projections of the states", "program": "our DFT code", "known_error": "In our tests on 61 crystals, our DFT code and VASP agreed within 0.05 eV on a centre and 1 point on a share nine times in ten, but another choice of orbitals often changes a share by 10 to 60% of itself, and typically moves a centre by 0.1 eV, or by 0.3 for an early metal's d and 0.7 for a metal's p."}, "notes": ["Our DFT code projects the states on free atoms' orbitals, made orthogonal by Löwdin's method, and our own script averages over energy, so counts and shares are approximate.", "A shell's centre is the mean energy of the middle 80% of its filled states, over all its element's atoms, and its marks are the means around their 10% and 90% points. Its count includes its share of the bonds, so a formally empty shell has one too.", "What a shell has below the lowest energy that is counted, as in the 2s bands of N, O and F, is left out, so its count can be short.", "Energies are from the valence-band top, and states are counted down to −12 eV. A shell may have gaps between its marks, so its centre is a mean and needn't be a level. Weight in a distant band can pull a mark far out, and the centre too.", "The shares of the highest filled and the lowest empty state are means over any states that are degenerate with them. Those within 0.3 eV can differ, since a flatter band nearby can outweigh that state.", "The rest of the states lies in shells that aren't named, such as most elements' outer s, or in no orbital, as between the atoms.", "These states are calculated without spin–orbit coupling, which would split Br 4p.", "The remaining notes are on the crystal's structure and ground state.", "In a crystal of molecules, the gap in r²SCAN+rVV10 was typically 35 to 45% narrower than by G₀W₀ in our tests."], "values": {"filled_shells": {"C 2p": {"electrons_per_atom": 2.8, "centre_eV": -4.88, "lower_mark_eV": -9.4, "upper_mark_eV": -1.1}, "H 1s": {"electrons_per_atom": 0.7, "centre_eV": -5.83, "lower_mark_eV": -9.8, "upper_mark_eV": -3.1}, "O 2p": {"electrons_per_atom": 4.5, "centre_eV": -4.65, "lower_mark_eV": -8.9, "upper_mark_eV": -1.7}, "Br 4p": {"electrons_per_atom": 5.0, "centre_eV": -2.77, "lower_mark_eV": -5.9, "upper_mark_eV": -1.1}}, "shares_within_0.3_eV_of_the_valence_band_top_percent": {"C 2p": 87, "Br 4p": 11, "O 2p": 1, "the rest": 1}, "shares_within_0.3_eV_of_the_conduction_band_bottom_percent": {"C 2p": 92, "Br 4p": 2, "the rest": 4}, "shares_of_the_highest_filled_state_percent": {"C 2p": 91, "Br 4p": 8, "the rest": 1}, "shares_of_the_lowest_empty_state_percent": {"C 2p": 93, "Br 4p": 3, "the rest": 4}}, "structure": {"cell": {"a": 9.611, "b": 5.378, "c": 12.982, "beta": 109}, "sites": [["C", "2a", 0.0235, 0.0201, 0.2589], ["C", "2a", 0.1042, 0.8403, 0.2349], ["C", "2a", 0.1246, 0.0264, 0.0638], ["C", "2a", 0.1567, 0.8356, 0.1413], ["C", "2a", 0.1778, 0.0195, 0.977], ["C", "2a", 0.2434, 0.6378, 0.1272], ["C", "2a", 0.2656, 0.8226, 0.9622], ["C", "2a", 0.2734, 0.6397, 0.3833], ["C", "2a", 0.2862, 1.0054, 0.7896], ["C", "2a", 0.2965, 0.6322, 0.0401], ["C", "2a", 0.2976, 0.4087, 0.4494], ["C", "2a", 0.3221, 0.8175, 0.8689], ["C", "2a", 0.3383, 0, 0.7018], ["C", "2a", 0.4129, 0.6239, 0.8557], ["C", "2a", 0.4277, 0.8065, 0.69], ["C", "2a", 0.465, 0.6183, 0.7678], ["H", "2a", 0.0137, 0.684, 0.7902], ["H", "2a", 0.0573, 0.1832, 0.0705], ["H", "2a", 0.1504, 0.1733, 0.9202], ["H", "2a", 0.216, 0.1589, 0.7949], ["H", "2a", 0.2117, 0.3937, 0.4871], ["H", "2a", 0.2706, 0.4852, 0.1847], ["H", "2a", 0.2864, 0.2456, 0.3972], ["H", "2a", 0.308, 0.1482, 0.6421], ["H", "2a", 0.364, 0.4748, 0.0345], ["H", "2a", 0.4057, 0.4109, 0.511], ["H", "2a", 0.444, 0.4736, 0.9143], ["H", "2a", 0.4665, 0.8014, 0.6205], ["H", "2a", 0.4659, -0.0344, 0.2405], ["O", "2a", 0.1398, 0.6323, 0.3019], ["O", "2a", 0.3549, 0.8154, 0.3951], ["Br", "2a", 0.0299, 0.5115, 0.6147]], "relaxed_in": "r²SCAN+rVV10", "starting_structure": "a measured one from the Crystallography Open Database"}, "ground_state": {"method": "r²SCAN+rVV10", "program": "our DFT code", "energy_above_hull_meV_per_atom": 206, "magnetic_order": "none"}, "notes_on_the_results": {"notes": ["The remaining notes are on the crystal's structure and ground state.", "Its volume ends 8% smaller than in the measured structure from which it began. The calculation leaves out thermal and zero-point expansion."]}, "run_times": {"this_property": ["Our DFT code, r²SCAN+rVV10 single point with density of states (64 atoms, 45 k-points, 330-point k-mesh for the density of states): 2.3 min on 16 vCPUs (AMD EPYC)."]}}